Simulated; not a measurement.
{"formula": "Ba2Mn2S5", "space_group": "C2/m", "property": "orbital make-up of the electronic states", "method": {"name": "r²SCAN, with Löwdin's projections of the states", "program": "our DFT code", "known_error": "In our tests on 61 crystals, our DFT code and VASP agreed within 0.05 eV on a centre and 1 point on a share nine times in ten, but another choice of orbitals often changes a share by 10 to 60% of itself, and typically moves a centre by 0.1 eV, or by 0.3 for an early metal's d and 0.7 for a metal's p."}, "notes": ["Our DFT code projects the states on free atoms' orbitals, made orthogonal by Löwdin's method, and our own script averages over energy, so counts and shares are approximate.", "A shell's centre is the mean energy of the middle 80% of its filled states, over all its element's atoms, and its marks are the means around their 10% and 90% points. Its count includes its share of the bonds, so a formally empty shell has one too.", "Energies are from the valence-band top, and states are counted down to −12 eV, or −17 for Ba 5p and S 3p. A shell may have gaps between its marks, so its centre is a mean and needn't be a level. Weight in a distant band can pull a mark far out, and the centre too.", "The shares of the highest filled and the lowest empty state are means over any states that are degenerate with them. Those within 0.3 eV can differ, since a flatter band nearby can outweigh that state.", "The rest of the states lies in shells that aren't named, such as most elements' outer s, or in no orbital, as between the atoms. Most metals' empty p shells aren't projected on, so their neighbours' counts and shares take in part of that weight.", "The empty d shell of Ba is projected on for the shares, and not for the counts.", "The d shell of Ba is wide enough to take in part of the neighbours' states, so its weight in the filled states can be too high.", "These states are calculated without spin–orbit coupling, which would split Ba 5p.", "The remaining notes are on the crystal's structure and ground state.", "r²SCAN can choose the wrong magnetic order, or give one to a crystal that really has none."], "caution": "The crystal's structure or ground state is in some doubt; see the notes after the results.", "values": {"filled_shells": {"Ba 5p": {"electrons_per_atom": 6.0, "centre_eV": -12.77, "lower_mark_eV": -13.5, "upper_mark_eV": -11.8}, "Mn 3d": {"electrons_per_atom": 5.3, "centre_eV": -3.09, "lower_mark_eV": -4.6, "upper_mark_eV": -1.1}, "S 3p": {"electrons_per_atom": 5.1, "centre_eV": -2.53, "lower_mark_eV": -4.7, "upper_mark_eV": -0.7}}, "shares_within_0.3_eV_of_the_valence_band_top_percent": {"S 3p": 79, "Mn 3d": 14, "Ba 5d": 4, "the rest": 3}, "shares_within_0.3_eV_of_the_conduction_band_bottom_percent": {"S 3p": 48, "Mn 3d": 38, "Ba 5d": 4, "the rest": 9}, "shares_of_the_highest_filled_state_percent": {"S 3p": 84, "Mn 3d": 10, "Ba 5d": 3, "the rest": 3}, "shares_of_the_lowest_empty_state_percent": {"S 3p": 46, "Mn 3d": 41, "Ba 5d": 2, "the rest": 11}}, "structure": {"cell": {"a": 13.13, "b": 4.15, "c": 8.069, "beta": 93.79}, "sites": [["Ba", "4i", 0.42, 0, 0.6992], ["Mn", "4i", 0.1629, 0, 0.884], ["S", "2a", 0, 0, 0], ["S", "4i", 0.102, 0, 0.6133], ["S", "4i", 0.2495, 0, 0.1524]], "relaxed_in": "r²SCAN", "starting_structure": "a calculated one from the Alexandria database"}, "ground_state": {"method": "r²SCAN", "program": "our DFT code", "energy_above_hull_meV_per_atom": 85, "magnetic_order": "antiferromagnetic"}, "notes_on_the_results": {"notes": ["The highest energy at which Ba 5p holds most of the states is −12.40 eV, with no empty range between that and the next filled states.", "The remaining notes are on the crystal's structure and ground state.", "Without a U, the gap in r²SCAN of a compound with moments on an open d shell can be several times too narrow."]}, "run_times": {"this_property": ["Our DFT code, r²SCAN single point with density of states, 2 runs (18 atoms, 192 k-points, 784-point k-mesh for the density of states, spin-polarised): 1.8 min each on 16 vCPUs (AMD EPYC).", "Of these, the runs added for the analysis of the shells (methods run: r²SCAN) used 28 vCPU-minutes.", "Of these, the runs added for the analysis of the band edges (methods run: r²SCAN) used 28 vCPU-minutes.", "A calculation may also rest on runs that weren't added for it."]}}